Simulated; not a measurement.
{"formula": "Ni4SbAs", "space_group": "Imma", "property": "optical response and colour of a metal", "method": {"name": "r²SCAN", "program": "dft", "known_error": "In our tests on 21 metals, its reflectance near 633 nm missed the measured one by 4 percentage points in the median, but by 19 to 28 in copper, TiN and AuAl₂, and in an earlier test by 38 in VN."}, "notes": ["The spectrum is that of independent particles, without local fields or spin–orbit coupling. The free electrons' damping isn't calculated, but taken as 0.1 eV. The transitions between bands are smeared by 0.1 eV, and their lifetimes, which would smooth peaks and dips, are left out.", "A reflectance is a flat surface's at normal incidence, and the colour is that of its mirror reflection in daylight. They and ε are means over polarisations. The film is free-standing and has that mean ε, and the sunlight is AM1.5G. The sphere is far smaller than the wavelength, and a value for a range is a mean over photon energy.", "The lowest plasmon is taken as the first energy at which ε₁ rises through zero with an ε₂ under 2, or under 5 if that zero is sharp. The strongest peak of energy loss can lie far higher. Over 8 eV ε₁ often grazes zero, so the plasmon can be many eV wide, and another zero could have counted. Its energy hasn't been tested against measurement."], "structure": {"cell": {"a": 4.059, "b": 14.456, "c": 5.592}, "sites": [["Ni", "8h", 0, 0.0796, 0.3876], ["Ni", "8h", 0, 0.1529, 0.8908], ["Sb", "4e", 0, 0.25, 0.4968], ["As", "4a", 0, 0, 0]], "relaxed_in": "r²SCAN", "starting_structure": "a calculated one from the Alexandria database"}, "values": {"unscreened_plasma_energy_of_free_electrons_eV": 3.84, "least_unscreened_plasma_energy_over_polarisations_eV": 3.0, "polarisation_of_plasmon_and_onset": "along a", "lowest_plasmon_eV": 19.31, "interband_onset_eV": null, "reflectance_percent": {"450 nm": 47, "550 nm": 53, "633 nm": 58, "650 nm": 58}, "permittivity_at_633_nm": {"ε1": -4.3, "ε2": 20}, "interband_ε2": {"0.5 eV": 78, "0.75 eV": 41, "1 eV": 30, "1.25 eV": 29, "1.5 eV": 28, "2 eV": 19, "3 eV": 11, "5 eV": 10}, "plasmonic_quality_−ε1/ε2_at_633_nm": 0.21, "colour_CIELAB": {"L*": 78, "a*": 1, "b*": 7, "C*": 7}, "sunlight_absorbed_by_an_opaque_piece_percent": 41, "daylight_through_a_10_nm_film_percent": 26, "width_of_hyperbolic_range_eV": 0.0, "absorption_of_a_small_sphere_in_water_um2_per_um3": {"400 to 700 nm": 18, "700 to 1350 nm": 5.1}, "mean_interband_ε2_from_800_to_2500_nm": 37}, "ground_state": {"method": "r²SCAN", "program": "dft", "energy_above_hull_meV_per_atom": 115, "magnetic_order": "none"}, "notes_on_the_results": {"notes": ["The free electrons' plasma energy is 3.84 eV (4.8 along a, 3.5 along b and 3.0 along c). The plasmon is given for light polarised along a, where the crystal conducts best. That polarisation's ε₁ first rises through zero at 3.00 eV, but with an ε₂ of 9.8 that is too damped to count as a plasmon. The lowest zero that is sharp, or has little loss, is the plasmon at 19.31 eV.", "For light polarised along a, the ε₂ of the transitions between bands is already over 1 at 0.3 eV, the lowest energy that is looked at, so no onset is given. A clear window, in which it stays under 1 just above the plasmon, is looked for only where the plasmon lies under 5 eV.", "At 633 nm, depending on the polarisation, it reflects 57% along a, 60% along b and 58% along c, a contrast of 3 points.", "The absorption of a small sphere of it in water has no strong, clear peak between 0.5 and 5 eV, but rises to 54 μm² per μm³ by 5 eV. The sphere's plasmon needs ε₁ near −3.5 and a small ε₂.", "From 3.19 eV to 4.94 eV, ε₁ is negative for one polarisation and positive for another, and that is the widest of several such stretches. But to count as hyperbolic it has to be larger in size than ε₂ in both, and no such range is 0.05 eV wide. Within that stretch it comes nearest at 4.28 eV, where ε is 3.1 + 9.0i along a, −4.3 + 8.9i along b and 4.2 + 10i along c."]}, "run_times": {"this_property": ["r²SCAN single point with independent-particle optics (12 atoms, 384 k-points, 196 bands, k·p interpolation between the k-points): 6.4 min on 4 vCPUs (Intel Xeon)."]}}